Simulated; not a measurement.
{"formula": "SiSe2", "space_group": "I-42d", "property": "lattice thermal conductivity", "of": {"temperature_K": 600}, "method": {"name": "the phonons' Boltzmann equation with three-phonon, four-phonon and isotope scattering, and wave-like tunnelling between branches, on forces from r²SCAN+rVV10", "program": "The DFT code, phono3py 4.13 and FourPhonon 1.3, with our own scripts for the force constants", "known_error": "In our test of r²SCAN near 300 K on 44 crystals that are bonded in three dimensions, it lay typically 13% above single crystals' measured values and 50% above polycrystals', and one in ten was off by a factor of 2."}, "notes": ["The conductivity is a mean over directions, for the perfect lattice as it is at 0 K, whether or not that survives to this temperature.", "The force constants were fitted to the forces in 156 randomly displaced supercells, with Born charges found by perturbation theory with r²SCAN.", "The strongest bonds set the cubic forces' share, which says little of a loosely held atom.", "The carriers' medians are weighted by the heat that each mode carries, and that of the free path needn't be the product of the other two. These medians follow whichever modes still carry the heat, so more scattering can raise them.", "Branches are counted from the lowest at each wavevector.", "The phonons' mesh has 2,366 wavevectors, and a listed mode's share of the heat is that of all its equivalent wavevectors together. The modes nearest Γ also stand for the longer waves that the mesh misses, so their shares, and those of the lowest frequencies, depend on the mesh. The four-phonon rates are sampled at random, so the lifetime and share of a mode that is scattered mostly that way can be far off.", "Tunnelling between branches is in the conductivity, and is left out of the shares of the heat and of the medians.", "Wavevectors q are in the reciprocal axes of the conventional cell.", "The remaining notes are on the crystal's structure and ground state.", "The gap in r²SCAN+rVV10 is typically 20 to 30% too narrow, by our tests."], "values": {"conductivity_W_per_m_K": 3.2, "conductivity_by_axis_W_per_m_K": {"a": 3.0, "b": 3.0, "c": 3.6}, "isotopically_pure_conductivity_W_per_m_K": 3.3, "conductivity_in_100_nm_grains_W_per_m_K": 2.5, "conductivity_by_axis_within_one_100_nm_grain_W_per_m_K": {"a": 2.4, "b": 2.4, "c": 2.7}, "frequency_below_which_heat_is_carried_in_100_nm_grains_cm-1": {"50%": 57, "90%": 163}, "percent_of_heat_by_the_lowest_three_branches_in_100_nm_grains": 63, "lattice_thermal_diffusivity_mm2_per_s": 2.1, "isochoric_heat_capacity_MJ_per_m3_K": 1.57, "heat_carriers": {"median_free_path_nm": 16, "median_speed_km_per_s": 1.8, "median_lifetime_ps": 8.3, "percent_of_heat_capacity_that_carries_half_the_heat": 3.2}, "frequency_below_which_heat_is_carried_cm-1": {"50%": 50, "90%": 139}, "percent_of_heat_by_frequency_cm-1": {"0 to 50": 50, "50 to 100": 31, "100 to 150": 11, "150 to 200": 2, "200 to 250": 1, "250 to 300": 0, "300 to 350": 0, "350 to 400": 1, "over 400": 5}, "percent_of_heat_by_branch": {"1": 29, "2": 21, "3": 21, "4": 3, "5": 4, "6": 5, "7 to 18": 18}, "modes_that_carry_the_most_heat": [{"branch": 3, "at": "q = (0, 0, 1/7)", "equivalent_wavevectors": 2, "frequency_cm-1": 18, "speed_km_per_s": 3.4, "lifetime_ps": 140, "percent_of_heat": 2.4}, {"branch": 3, "at": "q = (1/13, 0, 0)", "equivalent_wavevectors": 4, "frequency_cm-1": 16, "speed_km_per_s": 3.6, "lifetime_ps": 54, "percent_of_heat": 1.8}, {"branch": 3, "at": "q = (1/13, 0, 1/7)", "equivalent_wavevectors": 8, "frequency_cm-1": 28, "speed_km_per_s": 4.0, "lifetime_ps": 19, "percent_of_heat": 1.5}, {"branch": 1, "at": "q = (2/13, 1/13, 1/7)", "equivalent_wavevectors": 16, "frequency_cm-1": 20, "speed_km_per_s": 2.5, "lifetime_ps": 30, "percent_of_heat": 1.4}, {"branch": 1, "at": "q = (1/13, 0, 1/7)", "equivalent_wavevectors": 8, "frequency_cm-1": 11, "speed_km_per_s": 1.7, "lifetime_ps": 95, "percent_of_heat": 1.3}, {"branch": 2, "at": "q = (1/13, 0, 0)", "equivalent_wavevectors": 4, "frequency_cm-1": 13, "speed_km_per_s": 2.8, "lifetime_ps": 59, "percent_of_heat": 1.2}, {"branch": 1, "at": "q = (1/13, 0, 0)", "equivalent_wavevectors": 4, "frequency_cm-1": 7, "speed_km_per_s": 1.7, "lifetime_ps": 140, "percent_of_heat": 1.0}, {"branch": 1, "at": "q = (1/13, 0, 2/7)", "equivalent_wavevectors": 8, "frequency_cm-1": 23, "speed_km_per_s": 2.9, "lifetime_ps": 32, "percent_of_heat": 1.0}], "heat_capacity_weighted_anharmonic_linewidth_percent_of_frequency": 1.6, "cubic_forces_at_classical_thermal_displacements_percent_of_harmonic": 22, "four_phonon_percent_of_heat_carrying_phonons_scattering": 17, "tunnelling_percent_of_conductivity": 4}, "structure": {"cell": {"a": 5.784, "c": 9.17}, "sites": [["Si", "4a", 0, 0, 0], ["Se", "8d", 0.2334, 0.25, 0.125]], "relaxed_in": "r²SCAN+rVV10", "starting_structure": "a calculated one from the Alexandria database"}, "ground_state": {"method": "r²SCAN+rVV10", "program": "dft", "energy_above_hull_meV_per_atom": 0, "magnetic_order": "none"}, "notes_on_the_results": {"notes": ["The conductivity would be 23% higher without four-phonon scattering, and 1% higher in the relaxation-time approximation.", "Our own correction for the longest sound waves, which phono3py's mesh samples poorly, gives 6% of the conductivity.", "The grains' walls are taken to scatter every phonon. The conductivity in grains includes 0.13 W/(m K) of tunnelling, which was calculated again with the walls' scattering added to the modes' widths. The values by axis within one grain include tunnelling.", "Tunnelling isn't calculated again for the mean values without four-phonon scattering and with one isotope of each element, but is held at 0.13 W/(m K).", "By the fitted force constants, the lowest optical mode at Γ is 75 cm⁻¹, with 97% of its kinetic energy on Se; and the lowest mode of the waves that double the cell, at q = (1/2, 0, 1/2), is 43 cm⁻¹, with 86% of its kinetic energy on Se and 14% on Si. A mode can be low because its atoms are heavy, so these shares needn't show which atom is held most loosely.", "A separate calculation of its harmonic spectrum, by frozen waves, found no imaginary mode at its own wavevectors."]}, "run_times": {"this_property": ["Drawing of randomly displaced supercells: 1 s on 4 vCPUs (AMD EPYC).", "r²SCAN+rVV10 single point, 72 runs: from 5 s (30 atoms, 2×2×2 k-mesh) to 24 s (30 atoms, 12 k-points) on 16 vCPUs, summing to 14 min.", "r²SCAN+rVV10 single point, 88 runs: from 7 s (18 atoms, 12 k-points) to 36 s (24 atoms, 12 k-points) on 4 vCPUs, summing to 29 min.", "r²SCAN DFPT permittivity and Born charges with their ground state (6 atoms, 5×5×5 k-mesh, further k-points of its own for the field's response): 22 s on 4 vCPUs (Intel Xeon).", "phono3py and FourPhonon, phonon Boltzmann transport with three-phonon scattering and randomly sampled four-phonon processes, after a fit of force constants to given forces (6 atoms, 2,366 three-phonon q-points): 3.1 min on 16 vCPUs (AMD EPYC).", "Together these used 6.6 vCPU-hours."]}}